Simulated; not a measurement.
{"formula": "YTaO4", "space_group": "P2/c", "property": "elastic stiffness", "method": {"name": "r²SCAN, from the stresses under strains of about 1% with the atoms relaxed, at 0 K", "program": "dft", "known_error": "In our tests of r²SCAN on semiconductors and insulators without moments, the bulk modulus was typically 6% from the measured one (167 crystals), and the shear modulus 4%, mostly too high (57)."}, "notes": ["The constants are the independent ones, in Voigt's notation, with x along a and y in the plane of a and b.", "The first three moduli are a polycrystal's, as Hill's means of Reuss's and Voigt's bounds, and they give the sound speeds and the Debye temperature. The hydrostatic bulk modulus is a single crystal's, in the limit of zero pressure. The minimum conductivity is Cahill's estimate of what vibrations alone would carry in the same solid fully disordered, at high temperature, and isn't the crystal's.", "An elastically stable crystal can still have unstable vibrations.", "The values leave out spin–orbit coupling.", "The remaining notes are on the crystal's structure and ground state.", "In a wide-gap oxide of Ti, V, Nb, Ta, Mo or W, the gap in r²SCAN is typically 0 to 15% below the measured edge of absorption, by our tests."], "structure": {"cell": {"a": 5.115, "b": 5.459, "c": 5.305, "beta": 96.47}, "sites": [["Y", "2e", 0, 0.2339, 0.25], ["Ta", "2f", 0.5, 0.6947, 0.25], ["O", "4g", 0.2513, 0.0841, 0.5994], ["O", "4g", 0.2683, 0.4367, 0.9925]], "relaxed_in": "r²SCAN", "starting_structure": "a measured one from the Crystallography Open Database"}, "values": {"bulk_modulus_GPa": 156, "shear_modulus_GPa": 76.4, "young_modulus_GPa": 197, "poisson_ratio": 0.29, "elastically_stable": true, "elastic_constants_GPa": {"C11": 320, "C12": 92.5, "C13": 126, "C22": 193, "C23": 93.5, "C33": 328, "C44": 64.4, "C55": 76.9, "C66": 74.1, "C15": 18.0, "C25": -9.7, "C35": 13.1, "C46": -5.2}, "density_g_per_cm3": 7.53, "hydrostatic_bulk_modulus_GPa": 150, "bulk_modulus_bounds_GPa": [150, 163], "shear_modulus_bounds_GPa": [74.3, 78.4], "universal_anisotropy_index": 0.36, "bulk_over_shear_modulus": 2.05, "young_moduli_along_x_y_z_GPa": [248, 152, 257], "linear_compressibilities_along_x_y_z_per_TPa": [1.49, 3.77, 1.4], "longitudinal_sound_speed_km_per_s": 5.86, "transverse_sound_speed_km_per_s": 3.18, "mean_sound_speed_km_per_s": 3.55, "debye_temperature_K": 459, "minimum_lattice_thermal_conductivity_W_per_m_K": 1.3}, "measured": ["Measured on YTaO4 (P2/c): Young's modulus 182 GPa (film, nanoindentation).", "Measured on YTaO4 (M' monoclinic, P2/c): density 7.55 g/cm³ (lightly doped phosphor).", "Measured on YTaO4 (C2/c): mean speed of sound 2.948 km/s (polycrystal, ultrasonic pulse echo)."], "ground_state": {"method": "r²SCAN", "program": "dft", "energy_above_hull_meV_per_atom": 0, "magnetic_order": "none"}, "run_times": {"this_property": ["r²SCAN relaxation in a fixed cell for the elastic constants, 9 runs (12 atoms, 126 k-points): from 7 s (2 steps) to 47 s (6 steps) on 16 vCPUs (AMD EPYC), summing to 3.6 min."]}}